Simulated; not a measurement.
{"title": "H₂O breaking the last Si–N back bond of (*N)SiF₃, with a second H₂O as the proton's relay, on β-Si₃N₄(0001) with 6.0 NH₂ and 6.0 NH per nm² (after 2 HF)", "sort": "cleavage of the last back bond", "process": "chemical etching, by neutral molecules or atoms in a vacuum, with no ions, light or solvent", "equation": "(*N)SiF₃ + H₂O(g) + H₂O(g) → *NH + H₂O(g) + SiF₃(OH)(g)", "notation": "A star marks an atom that is bound to the rest of the solid, a dot a dangling bond, and (g) one molecule or atom in the gas.", "surface": "β-Si₃N₄(0001) with 6.0 NH₂ and 6.0 NH per nm². On the reacting Si atom, F took the place of NH₂. The surface had already been through (*N)₂(*NH)SiF + HF(g) → (*N)₂SiF₂···*NH₂. Then came (*N)₂SiF₂ + HF(g) → (*N)SiF₃ + *NH. Each earlier step gave the lowest such product that a search found, whatever its barrier. In the form from which the energies count, the reacting atom also has a dative bond (Si85–N148), which the step's equation leaves out.", "molecules": ["H₂O, water"], "series": [{"series": "A molecule breaks one of a surface atom's bonds (the proton's relay: H₂O; the surface: β-Si₃N₄(0001) with 6.0 NH₂ and 6.0 NH per nm²; the site: 1; the bond: to *N (a back bond); the atom's end groups: F₃; the atom's bonds to the solid: 1; the earlier steps: 2 × HF)", "what_changes": "the etchant", "here": "H₂O"}, {"series": "A molecule breaks one of a surface atom's bonds (the etchant: H₂O; the surface: β-Si₃N₄(0001) with 6.0 NH₂ and 6.0 NH per nm²; the site: 1; the bond: to *N (a back bond); the atom's end groups: F₃; the atom's bonds to the solid: 1; the earlier steps: 2 × HF)", "what_changes": "the proton's relay", "here": "H₂O"}, {"series": "A molecule breaks one of a surface atom's bonds (the etchant: H₂O; the proton's relay: H₂O; the atom's end groups: F₃; the atom's bonds to the solid: 1; the earlier steps: 2 × HF; the kind of bond: one to the solid)", "what_changes": "the surface and its site", "here": "β-Si₃N₄(0001) with 6.0 NH₂ and 6.0 NH per nm²; site 1; (*N)SiF₃; bond to *N (a back bond)"}, {"series": "A molecule breaks one of a surface atom's bonds (the etchant: H₂O; the proton's relay: H₂O; the surface: β-Si₃N₄(0001) with 6.0 NH₂ and 6.0 NH per nm²; the site: 1; the atom's end groups at first: F; the kind of bond: one to the solid; the earlier steps' gas: HF)", "what_changes": "the number of earlier steps on that atom", "here": "2, (*N)SiF₃, bond to *N (a back bond)"}], "method": {"slab": "The slab was cut from the bulk crystal, with five atomic planes. Its lowest layers are held at the bulk's places, and their cut bonds are capped with H. Its top was annealed with the learned potential PET-MAD-S 1.6, and r²SCAN+rVV10 then chose among several forms. For this record DFT relaxed all but the 60 held atoms of the slab's 161 (Si₄₅N₆₈H₄₅F₃), in a periodic cell of 13.16 by 13.16 Å at 120° (1.50 nm²) that is 25 Å high.", "dft": "Plane-wave PAW DFT, with a cutoff of 570 eV (around which the plane waves fade out), the Γ point alone, Gaussian smearing of 0.01 eV and a dipole correction. Each gas is one molecule in a box, at the same cutoff. Structures were converged on r²SCAN+rVV10's own forces, to 0.03 eV/Å unless a doubt says otherwise, by our optimiser, in which a learned potential only chooses the next point. Each energy is then a single point with a search for lower electronic states, magnetic ones included. The values in HSE06-D3(BJ), rev-vdW-DF2, RPBE and ωB97M-V are such single points on r²SCAN+rVV10's structures, and not those methods' own minima or saddles. RPBE has no dispersion term, so can put a state that dispersion binds, as it does a large adsorbed molecule, far too high.", "search": "Paths were searched with the potential PET-MAD (PET-MAD-S 1.6, learned from r²SCAN without spin), with D3(BJ) added. From 1 choice of reacting atoms it relaxed 170 poses with the bonds half made, tried to climb from 25 of them to saddles, and drove the bonds from 16 other starts, and found 6 paths, repeats included. 3 of the lowest paths were then tried in DFT. The record gives one that runs downhill from the gas if there is one, and otherwise the lowest, preferring those without side reactions. Each saddle has a negative curvature in DFT, and was followed down on both sides. A lower path, or another reaction altogether, may exist. Any barrier between the gas and the path's start wasn't searched for in DFT. Beside those counts, a second search from 33 new starts, with another learned potential, offered DFT one further path. The path that is given came from it. The lowest product was also sought by a second search, from new starts. Adsorbed forms were then sought again, by 236 relaxations on PET-MAD, this time also keeping those in which a proton passes to a base. DFT relaxed none of the new forms.", "clusters": "A value “on a cluster” is the slab's in ωB97M-V, plus the named method's less ωB97M-V's on H12F3N3O2Si3, which is cut from each structure around the reacting atoms, with H on its 4 cut bonds. A gas is its own cluster. Those runs are the DFT code's, all-electron and scalar-relativistic, with the functionals in x2c-TZVPPall with added diffuse functions, and with no counterpoise correction. CCSD(T) is on restricted Hartree–Fock orbitals, with a frozen core and frozen natural orbitals, in x2c-TZVPPall, and MP2 adds the step to x2c-QZVPPall with diffuse functions, without extrapolating. Whatever the cluster leaves out, such as most of a molecule's binding by dispersion, stays the hybrid's. As a test of the cut, the change from r²SCAN+rVV10 to ωB97M-V in the barrier differs by 0.03 eV between cluster and slab, or 3% of that value.", "zero_point_terms": "They are harmonic, from the vibrations of 15 atoms at and around the reacting bonds, with all the others held.", "warnings": "The optimiser's points go through the program's interface for dynamics, which can warn of a trajectory's energy whenever the search jumps to an unrelated structure. A real change of electronic state at a given structure shows against its single point, and is then listed as a doubt."}, "known_errors": ["Where 17 saddles from the same search were set against experiments, mostly for small molecules on silicon and metals, r²SCAN+rVV10's energy from the gas was off by 0.38 eV on average (70% of their mean size), and too low in 16. Against seven measured activation energies of eliminations from silanes, halodisilanes and germanes in the gas, r²SCAN+rVV10 with zero-point terms was off by 0.18 eV on average (8%), and missed our mark on the changes between like reactions (0.28 eV off, or about 100% of their mean size). On those molecules ωB97M-V (7%) and CCSD(T) (5%) met our marks. The highest step of one atom's removal didn't predict the measured activation energies of eight whole etches of Si and SiO₂, and missed our mark. Three of those, all by halogens or their atoms, had a stage for which no path to a stable product was found, and the other five were off by 0.8 eV on average (about 80%).", "In a random 44 steps with a whole barrier, a harder search from another seed moved that by a mean 0.04 eV (3%), and lowered no highest saddle by over 0.05 eV, but in two it found only a barrier 0.3 or 0.5 eV (5 or 48%) higher. Of eight with a partial or stray path, it lowered one by 1.05 eV (75% of those barriers' mean). Of 11 with no barrier, it gave a saddle in one. ", "Energies are electronic ones, extrapolated to no smearing, with no zero-point, thermal or entropy terms and no spin–orbit coupling. They hold for this slab and coverage, and the slab's size wasn't varied for this case.", "A lower adsorbed form may still lie nearby. ", "A surface that earlier steps prepared may not be in its lowest form. "], "doubts": ["The crystal's own narrow channels run straight through the slab, to its held back.", "Some of these results are doubtful; see the notes after them."], "reacting_bonds": {"mechanism_searched": "The reacting Si atom gains OH, and the N atom from which it parts gains H. The proton goes by way of a second H₂O, which takes it and gives up one of its own.", "site_and_mechanism": "by a relay", "bonds_to_form": ["Si85–O162", "O165–H163", "N94–H166"], "bonds_to_break": ["O162–H163", "O165–H166", "Si85–N94"]}, "outcome": "Two saddles were found on the path. The step's largest rise is from the path's end to the products apart.", "values": [{"quantity": "barrier", "definition": "The energy of saddle 2 less that of the path's start. It's the path's largest rise from a minimum to a later saddle.", "eV": {"r²SCAN+rVV10": 0.98, "CCSD(T) on a cluster": 1.27, "HSE06-D3(BJ)": 1.15, "rev-vdW-DF2": 0.98, "RPBE": 1.38, "ωB97M-V": 1.2}, "agreement": "The slab's 4 methods with dispersion span 0.22 eV, or 22% of r²SCAN+rVV10's value.", "zero_point_term_to_add_eV": {"r²SCAN+rVV10": -0.1}}, {"quantity": "saddle's energy from the gas", "definition": "The energy of saddle 2 less that of the reactants apart. It's negative where the saddle lies below the gas's level.", "eV": {"r²SCAN+rVV10": -0.21, "CCSD(T) on a cluster": 0.21, "HSE06-D3(BJ)": 0.05, "rev-vdW-DF2": -0.09, "RPBE": 0.99, "ωB97M-V": 0.12}, "agreement": "The slab's 4 methods with dispersion disagree on the sign, and span 0.33 eV, or 157% of r²SCAN+rVV10's value. RPBE, without dispersion, has the opposite sign to r²SCAN+rVV10. CCSD(T) on a cluster has the opposite sign to r²SCAN+rVV10.", "zero_point_term_to_add_eV": {"r²SCAN+rVV10": 0.09}}, {"quantity": "reverse barrier", "definition": "The energy of saddle 2 less that of the path's end. It's the largest such rise on the way back from the path's end.", "eV": {"r²SCAN+rVV10": 1.44, "CCSD(T) on a cluster": 1.75, "HSE06-D3(BJ)": 1.57, "rev-vdW-DF2": 1.4, "RPBE": 1.82, "ωB97M-V": 1.65}, "agreement": "The slab's 4 methods with dispersion span 0.25 eV, or 17% of r²SCAN+rVV10's value.", "zero_point_term_to_add_eV": {"r²SCAN+rVV10": -0.14}}, {"quantity": "largest rise", "definition": "Each method's own largest rise from one state to a later one, between the reactants and the products, among the states that it calculated. In r²SCAN+rVV10 it's from the path's end to the products apart.", "eV": {"r²SCAN+rVV10": 1.44, "CCSD(T) on a cluster": 1.28, "HSE06-D3(BJ)": 1.38, "rev-vdW-DF2": 1.23, "RPBE": 1.38, "ωB97M-V": 1.37}, "agreement": "The slab's 4 methods with dispersion span 0.21 eV, or 15% of r²SCAN+rVV10's value.", "zero_point_term_to_add_eV": {"r²SCAN+rVV10": -0.18}}, {"quantity": "adsorption energy", "definition": "The energy of the path's start less that of the reactants apart. It's negative where the gas binds, before it reacts. Only places near the reacting sites were searched.", "eV": {"r²SCAN+rVV10": -1.19, "CCSD(T) on a cluster": -1.06, "HSE06-D3(BJ)": -1.1, "rev-vdW-DF2": -1.07, "RPBE": -0.39, "ωB97M-V": -1.08}, "agreement": "The slab's 4 methods with dispersion agree on the sign, and span 0.12 eV, or 10% of r²SCAN+rVV10's value. RPBE, without dispersion, has the same sign as r²SCAN+rVV10.", "zero_point_term_to_add_eV": {"r²SCAN+rVV10": 0.2}}, {"quantity": "reaction energy", "definition": "The energy of the products apart less that of the reactants apart. It's negative where the step releases energy. The surface after was relaxed from this path's end, and may not be in its lowest form.", "eV": {"r²SCAN+rVV10": -0.22, "CCSD(T) on a cluster": -0.27, "HSE06-D3(BJ)": -0.15, "rev-vdW-DF2": -0.26, "RPBE": -0.7, "ωB97M-V": -0.16}, "agreement": "The slab's 4 methods with dispersion agree on the sign, and span 0.11 eV, or 50% of r²SCAN+rVV10's value. RPBE, without dispersion, has the same sign as r²SCAN+rVV10.", "zero_point_term_to_add_eV": {"r²SCAN+rVV10": 0.05}}, {"quantity": "reaction energy before anything leaves", "definition": "The energy of the path's end less that of the reactants apart.", "eV": {"r²SCAN+rVV10": -1.66, "CCSD(T) on a cluster": -1.54, "HSE06-D3(BJ)": -1.53, "rev-vdW-DF2": -1.49, "RPBE": -0.83, "ωB97M-V": -1.53}, "agreement": "The slab's 4 methods with dispersion agree on the sign, and span 0.17 eV, or 10% of r²SCAN+rVV10's value. RPBE, without dispersion, has the same sign as r²SCAN+rVV10.", "zero_point_term_to_add_eV": {"r²SCAN+rVV10": 0.23}}, {"quantity": "desorption energy of what leaves", "definition": "The energy of the products apart less that of the path's end. It includes the surface's relaxation afterwards, and no barrier to it was searched for.", "eV": {"r²SCAN+rVV10": 1.44, "CCSD(T) on a cluster": 1.28, "HSE06-D3(BJ)": 1.38, "rev-vdW-DF2": 1.23, "RPBE": 0.14, "ωB97M-V": 1.37}, "agreement": "The slab's 4 methods with dispersion agree on the sign, and span 0.21 eV, or 15% of r²SCAN+rVV10's value. RPBE, without dispersion, has the same sign as r²SCAN+rVV10.", "zero_point_term_to_add_eV": {"r²SCAN+rVV10": -0.18}}], "rate_constants": {"about": "log₁₀ of rates in s⁻¹ over one saddle at one site, by harmonic transition-state theory. Each takes its method's energies, and r²SCAN+rVV10's quantum vibrations of the atoms that the zero-point terms cover, with those under 50 cm⁻¹ raised to that. The spread is that of the methods with dispersion. It isn't the whole error, since tunnelling, other paths, anharmonic motion and the other atoms' entropy are left out. None is given where a barrier is too low for the theory, or from a molecule that the method binds by under 3kT. They haven't been checked against measurements, and aren't rates of growth or etching.", "tables": [{"of": "From the path's start over saddle 2. The molecule can desorb instead, so this doesn't rank gases by how readily they react. Another stretch of the step rises by more than this barrier, so the whole step can be slower.", "rates": [{"celsius": 25, "log10_per_second": {"r²SCAN+rVV10": -3.8, "CCSD(T) on a cluster": -8.8, "HSE06-D3(BJ)": -6.7, "rev-vdW-DF2": -3.8, "RPBE": -10.5, "ωB97M-V": -7.6}, "spread_in_decades": 5.0}, {"celsius": 250, "log10_per_second": {"r²SCAN+rVV10": 2.1, "CCSD(T) on a cluster": -0.7, "HSE06-D3(BJ)": 0.4, "rev-vdW-DF2": 2.1, "RPBE": -1.7, "ωB97M-V": -0.1}, "spread_in_decades": 2.8}, {"celsius": 600, "log10_per_second": {"r²SCAN+rVV10": 5.2, "CCSD(T) on a cluster": 3.5, "HSE06-D3(BJ)": 4.2, "rev-vdW-DF2": 5.2, "RPBE": null, "ωB97M-V": 3.9}, "spread_in_decades": 1.7}]}, {"of": "Backwards from the path's end over saddle 2. The molecule can desorb instead, so this doesn't rank gases by how readily they react.", "rates": [{"celsius": 25, "log10_per_second": {"r²SCAN+rVV10": -10.9, "CCSD(T) on a cluster": -16.1, "HSE06-D3(BJ)": -13.1, "rev-vdW-DF2": -10.1, "RPBE": null, "ωB97M-V": -14.5}, "spread_in_decades": 6.0}, {"celsius": 250, "log10_per_second": {"r²SCAN+rVV10": -1.7, "CCSD(T) on a cluster": -4.7, "HSE06-D3(BJ)": -3.0, "rev-vdW-DF2": -1.2, "RPBE": null, "ωB97M-V": -3.7}, "spread_in_decades": 3.5}, {"celsius": 600, "log10_per_second": {"r²SCAN+rVV10": 3.2, "CCSD(T) on a cluster": 1.4, "HSE06-D3(BJ)": 2.4, "rev-vdW-DF2": 3.5, "RPBE": null, "ωB97M-V": 2.0}, "spread_in_decades": 2.1}]}]}, "notes": ["The search met a form of the surface 0.13 eV below the one that it began from, and energies count from the lower. A state that doesn't share that form may be too high by about as much.", "A separate search over sites and conformers found no product of this equation alone that lies more than 0.05 eV below this path's."], "states": {"about": "All of these are r²SCAN+rVV10's, unless a key names another method. An atom's number is its place in the cell, and a bonded neighbour is any atom within about 1.3 times the sum of the covalent radii, which at a saddle can be a mere contact. Energies count from the surface before the step, with any arriving gas far away. An imaginary wavenumber is from DFT's curvature along a direction that the optimiser's model gave, so its size is a lower limit. Stiff vibrations are the harmonic ones above 1300 cm⁻¹, of the atoms around the reacting bonds alone. A slab's gap and edges are those of the whole thin slab at its k-points, surface states and underside included, so they aren't the material's own. Where a molecule has no bound empty level, its LUMO is a state of its box. The dipole is the whole cell's, and is positive where its positive end is on top.", "in_order": [{"state": "the surface before the step", "is": "a minimum", "lengths_Å": {"Si85–N94": 1.74}, "bonded_neighbours_Å": {"Si85": "F157 1.61, F160 1.61, F158 1.64, N94 1.74, N148 2.07", "N94": "Si91 1.72, Si85 1.74, Si88 1.74"}, "bader_charges_e": {"Si85": 3.33, "N94": -2.38}, "gap_eV": {"r²SCAN+rVV10": 4.08, "HSE06-D3(BJ)": 4.62}, "band_edges_from_the_vacuum_eV": {"r²SCAN+rVV10": {"highest_filled": -4.97, "lowest_empty": -0.9}, "HSE06-D3(BJ)": {"highest_filled": -5.58, "lowest_empty": -0.96}}, "dipole_e_Å": 0.17}, {"state": "the first arriving gas", "is": "a molecule of H₂O", "lengths_Å": {"O162–H163": 0.96}, "stiff_vibrations_per_cm": [1643, 3811, 3912], "bonded_neighbours_Å": {"O162": "H163 0.96, H164 0.96", "H163": "O162 0.96"}, "bader_charges_e": {"O162": -1.14, "H163": 0.57}, "homo_lumo_gap_eV": {"r²SCAN+rVV10": 7.22, "HSE06-D3(BJ)": 7.97}}, {"state": "the second arriving gas", "is": "a molecule of H₂O", "lengths_Å": {"O165–H166": 0.96}, "stiff_vibrations_per_cm": [1643, 3811, 3912], "bonded_neighbours_Å": {"O165": "H166 0.96, H167 0.96", "H166": "O165 0.96"}, "bader_charges_e": {"O165": -1.14, "H166": 0.57}, "homo_lumo_gap_eV": {"r²SCAN+rVV10": 7.22, "HSE06-D3(BJ)": 7.97}}, {"state": "the path's start", "is": "a minimum", "energy_eV": -1.19, "lengths_Å": {"Si85–O162": 6.05, "O165–H163": 1.78, "N94–H166": 3.83, "O162–H163": 0.98, "O165–H166": 0.97, "Si85–N94": 1.74}, "stiff_vibrations_per_cm": [1656, 1684, 3355, 3440, 3762, 3869], "bonded_neighbours_Å": {"Si85": "F160 1.61, F157 1.62, F158 1.66, N94 1.74, N148 2.01", "N94": "Si91 1.72, Si85 1.74, Si88 1.74", "O162": "H164 0.96, H163 0.98", "H163": "O162 0.98", "O165": "H166 0.97, H167 0.98", "H166": "O165 0.97"}, "bader_charges_e": {"Si85": 3.33, "N94": -2.38, "O162": -1.22, "H163": 0.63, "O165": -1.23, "H166": 0.61, "sum over the atoms from the gas": -0.03}, "gap_eV": {"r²SCAN+rVV10": 4.16, "HSE06-D3(BJ)": 4.73}, "dipole_e_Å": 0.16}, {"state": "saddle 1", "is": "a saddle", "energy_eV": -0.31, "lengths_Å": {"Si85–O162": 2.65, "O165–H163": 1.73, "N94–H166": 2.7, "O162–H163": 0.99, "O165–H166": 0.97, "Si85–N94": 1.84}, "angles_deg": {"H163–O162–Si85": 102, "N94–Si85–O162": 92, "O162–H163–O165": 158, "H166–O165–H163": 86, "O165–H166–N94": 153, "Si85–N94–H166": 85}, "imaginary_wavenumber_per_cm": 40, "stiff_vibrations_per_cm": [1631, 1654, 3298, 3378, 3710, 3796], "bonded_neighbours_Å": {"Si85": "F160 1.62, F157 1.63, F158 1.65, N94 1.84, N139 1.93", "N94": "Si88 1.71, Si91 1.76, Si85 1.84", "O162": "H164 0.96, H163 0.99", "H163": "O162 0.99", "O165": "H166 0.97, H167 0.98", "H166": "O165 0.97"}, "bader_charges_e": {"Si85": 3.31, "N94": -2.35, "O162": -1.25, "H163": 0.63, "O165": -1.22, "H166": 0.59}, "gap_eV": {"r²SCAN+rVV10": 4.17, "HSE06-D3(BJ)": 4.75}, "dipole_e_Å": -0.02, "other_bonds_since_the_reactants": "Si85–N139 formed, and Si85–N148 parted"}, {"state": "intermediate 1", "is": "a minimum", "energy_eV": -0.39, "lengths_Å": {"Si85–O162": 2.02, "O165–H163": 1.52, "N94–H166": 2.38, "O162–H163": 1.02, "O165–H166": 0.98, "Si85–N94": 1.92}, "other_bonds_since_the_reactants": "Si85–N139 formed, and Si85–N148 parted"}, {"state": "saddle 2", "is": "a saddle", "energy_eV": -0.21, "lengths_Å": {"Si85–O162": 1.87, "O165–H163": 1.21, "N94–H166": 1.52, "O162–H163": 1.19, "O165–H166": 1.11, "Si85–N94": 2.1}, "angles_deg": {"H163–O162–Si85": 108, "N94–Si85–O162": 88, "O162–H163–O165": 159, "H166–O165–H163": 90, "O165–H166–N94": 159, "Si85–N94–H166": 94}, "imaginary_wavenumber_per_cm": 747, "stiff_vibrations_per_cm": [1444, 1520, 1674, 1939, 3450, 3803], "bonded_neighbours_Å": {"Si85": "F157 1.64, F158 1.65, F160 1.65, O162 1.87, N139 1.92, N94 2.10", "N94": "Si88 1.73, Si91 1.77, Si85 2.10", "O162": "H164 0.96, H163 1.19, Si85 1.87", "H163": "O162 1.19, O165 1.21", "O165": "H167 0.98, H166 1.11, H163 1.21", "H166": "O165 1.11"}, "bader_charges_e": {"Si85": 3.33, "N94": -2.25, "O162": -1.34, "H163": 0.65, "O165": -1.24, "H166": 0.6}, "gap_eV": {"r²SCAN+rVV10": 4.12, "HSE06-D3(BJ)": 4.69}, "dipole_e_Å": -0.02, "other_bonds_since_the_reactants": "Si85–N139 formed, and Si85–N148 parted"}, {"state": "the path's end", "is": "a minimum", "energy_eV": -1.66, "lengths_Å": {"Si85–O162": 1.68, "O165–H163": 0.96, "N94–H166": 1.01, "O162–H163": 2.11, "O165–H166": 2.14, "Si85–N94": 3.56}, "stiff_vibrations_per_cm": [1632, 3417, 3486, 3768, 3798], "bonded_neighbours_Å": {"Si85": "F158 1.61, F160 1.62, F157 1.63, O162 1.68, N139 1.97", "N94": "H166 1.01, Si88 1.69, Si91 1.71", "O162": "H164 0.96, Si85 1.68", "H163": "O165 0.96", "O165": "H163 0.96, H167 0.98", "H166": "N94 1.01"}, "bader_charges_e": {"Si85": 3.36, "N94": -2.03, "O162": -1.42, "H163": 0.58, "O165": -1.22, "H166": 0.42}, "gap_eV": {"r²SCAN+rVV10": 4.08, "HSE06-D3(BJ)": 4.68}, "dipole_e_Å": -0.13, "other_bonds_since_the_reactants": "Si85–N139 formed, and Si85–N148 parted"}, {"state": "the surface after the step", "is": "a minimum", "lengths_Å": {"N94–H166": 1.01}, "stiff_vibrations_per_cm": [3621], "bonded_neighbours_Å": {"N94": "H166 1.01, Si91 1.71, Si88 1.72", "H166": "N94 1.01"}, "bader_charges_e": {"N94": -1.99, "H166": 0.37}, "gap_eV": {"r²SCAN+rVV10": 3.75, "HSE06-D3(BJ)": 4.24}, "band_edges_from_the_vacuum_eV": {"r²SCAN+rVV10": {"highest_filled": -4.28, "lowest_empty": -0.53}, "HSE06-D3(BJ)": {"highest_filled": -4.87, "lowest_empty": -0.63}}, "dipole_e_Å": 0.75}, {"state": "the first leaving gas", "is": "a molecule of H₂O", "lengths_Å": {"O165–H163": 0.96}, "stiff_vibrations_per_cm": [1642, 3813, 3912], "bonded_neighbours_Å": {"H163": "O165 0.96", "O165": "H167 0.96, H163 0.96"}, "bader_charges_e": {"H163": 0.57, "O165": -1.14}, "homo_lumo_gap_eV": {"r²SCAN+rVV10": 7.22, "HSE06-D3(BJ)": 7.97}}, {"state": "the second leaving gas", "is": "a molecule of SiHOF₃", "lengths_Å": {"Si85–O162": 1.6}, "stiff_vibrations_per_cm": [3902], "bonded_neighbours_Å": {"Si85": "F157 1.56, F160 1.57, F158 1.57, O162 1.60", "O162": "H164 0.96, Si85 1.60"}, "bader_charges_e": {"Si85": 3.38, "O162": -1.43}, "homo_lumo_gap_eV": {"r²SCAN+rVV10": 8.54, "HSE06-D3(BJ)": 9.33}}]}, "structures": {"about": "Positions in Å of the reacting groups and the atoms that hold them, with the vacuum along +z. The minima and saddles are r²SCAN+rVV10's. The slab is periodic in its plane, so two bonded atoms may be printed a cell apart.", "the path's start": "Si85 1.67 3.67 15.09; Si88 3.97 4.03 13.11; Si91 1.18 5.18 12.96; N94 2.27 3.95 13.48; N139 4.60 4.89 14.45; N148 0.28 5.00 14.50; F157 0.45 2.80 15.69; F158 2.76 2.48 15.46; F160 2.18 4.71 16.22; O162 2.21 -2.15 16.63; H163 1.83 -1.30 16.32; H164 2.28 -2.07 17.58; O165 1.07 0.05 15.45; H166 1.45 0.91 15.66; H167 1.38 -0.16 14.54", "saddle 1": "Si85 2.98 4.39 15.47; Si88 3.95 4.00 13.01; Si91 1.15 5.19 13.15; N94 2.41 4.12 13.75; N139 4.68 4.56 14.57; N148 0.00 5.16 14.42; F157 1.67 3.68 16.14; F158 3.84 4.17 16.86; F160 2.69 5.98 15.68; O162 3.84 1.90 15.67; H163 2.99 1.39 15.62; H164 3.92 2.18 16.59; O165 1.44 0.91 15.03; H166 1.37 1.81 14.68; H167 1.59 0.32 14.27", "saddle 2": "Si85 3.13 4.39 15.64; Si88 3.93 4.01 13.02; Si91 1.16 5.15 13.15; N94 2.35 3.98 13.73; N139 4.65 4.71 14.52; N148 0.02 5.13 14.43; F157 1.73 3.94 16.36; F158 4.01 4.59 17.02; F160 2.73 5.99 15.54; O162 3.70 2.60 15.71; H163 2.81 1.92 15.30; H164 3.87 2.45 16.64; O165 1.85 1.60 14.64; H166 1.91 2.56 14.08; H167 1.96 0.80 14.08", "the path's end": "Si85 4.12 4.34 16.34; Si88 3.92 4.00 13.02; Si91 1.13 5.19 13.06; N94 2.26 3.93 13.34; N139 4.67 4.75 14.49; N148 0.13 5.14 14.46; F157 3.65 4.01 17.87; F158 5.49 5.06 16.78; F160 2.88 5.33 16.06; O162 4.15 2.72 15.91; H163 2.62 1.46 15.18; H164 4.02 2.20 16.71; O165 1.76 1.21 14.80; H166 1.93 3.10 13.81; H167 1.91 0.40 14.27"}, "notes_on_the_results": {"doubts": ["By intermediate 1, Si85–N148 parted too. The equation doesn't show that, and the energies include it.", "At the path's end what is to leave is still bonded to an overfull atom (Si85–N139). No sound way on from there was found, so a higher saddle may follow."]}, "run_times": ["r²SCAN+rVV10 relaxation, with the learned potential PET-MAD choosing the steps, 23 runs (157 to 167 atoms): 32 to 234 s each on 16 vCPUs (AMD EPYC, Intel Xeon).", "r²SCAN+rVV10 single point, with a search for lower electronic states, 28 runs (157 to 167 atoms): 46 to 233 s each on 16 vCPUs (AMD EPYC, AMD EPYC 9R45, Intel Xeon, Intel Xeon 6975P-C).", "search for the lowest product with the learned potential PET-MAD and D3(BJ), 5 runs (159 to 167 atoms): 512 to 1,165 s each on 16 vCPUs (AMD EPYC).", "r²SCAN+rVV10 relaxation of a molecule in the DFT code, with the learned potential PET-MAD choosing the steps, 5 runs (2 to 6 atoms): 11 to 61 s each on 8 vCPUs (AMD EPYC, Intel Xeon).", "r²SCAN+rVV10 single point of a molecule in the DFT code, with a search for lower electronic states, 5 runs (2 to 6 atoms): 12 to 85 s each on 8 vCPUs (AMD EPYC, Intel Xeon).", "relaxations with the learned potential PET-MAD and D3(BJ) (161 atoms): 1,109 s on 8 vCPUs (AMD EPYC).", "search for the step's paths with the learned potential PET-MAD and D3(BJ) (167 atoms): 10,432 s on 16 vCPUs (Intel Xeon).", "starts for a second search with the learned potential PET-MAD and D3(BJ) (167 atoms): 795 s on 8 vCPUs (AMD EPYC).", "searches for saddles and their ends with a learned potential, and not DFT (167 atoms): 451 s on one shared H100.", "single points on a second search's paths with the learned potential PET-MAD and D3(BJ) (167 atoms): 236 s on 4 vCPUs (AMD EPYC).", "r²SCAN+rVV10 search for saddles and their ends in the DFT code, with the learned potential PET-MAD choosing the steps, 2 runs (167 atoms): 1,671 to 2,367 s each on 16 vCPUs (Intel Xeon).", "first guesses at the step's saddles with the learned potential PET-MAD and D3(BJ) (164 atoms): 761 s on 16 vCPUs (AMD EPYC).", "relaxations with a learned potential, and not DFT (158 atoms): 35 s on one shared H100.", "checks of the proposed structures with the learned potential PET-MAD and D3(BJ) (164 atoms): 51 s on 8 vCPUs (Intel Xeon).", "rev-vdW-DF2 single point of a molecule in the DFT code, with a search for lower electronic states, 3 runs (3 to 6 atoms): 11 to 20 s each on 8 vCPUs (AMD EPYC).", "RPBE single point of a molecule in the DFT code, with a search for lower electronic states, 3 runs (3 to 6 atoms): 6 to 13 s each on 8 vCPUs (AMD EPYC).", "HSE06-D3(BJ) single point of a molecule in the DFT code, with a search for lower electronic states, 3 runs (3 to 6 atoms): 12 to 49 s each on 8 vCPUs (AMD EPYC, Intel Xeon).", "ωB97M-V single point of a molecule in the DFT code, with a search for lower electronic states, 3 runs (3 to 6 atoms): 32 to 62 s each on 8 vCPUs (AMD EPYC).", "rev-vdW-DF2 single point, with a search for lower electronic states (161 atoms): 54 s on 16 vCPUs (Intel Xeon).", "RPBE single point, with a search for lower electronic states (161 atoms): 44 s on 16 vCPUs (Intel Xeon).", "HSE06-D3(BJ) single point, with a search for lower electronic states (161 atoms): 296 s on 16 vCPUs (Intel Xeon 6975P-C).", "ωB97M-V single point, with a search for lower electronic states (161 atoms): 639 s on 16 vCPUs (Intel Xeon).", "rev-vdW-DF2 single points on 5 structures in the DFT code, with a search for lower electronic states (167 atoms): 208 s on 16 vCPUs (AMD EPYC 9R45).", "RPBE single points on 5 structures in the DFT code, with a search for lower electronic states (167 atoms): 728 s on 16 vCPUs (Intel Xeon).", "HSE06-D3(BJ) single points on 5 structures in the DFT code, with a search for lower electronic states (167 atoms): 1,147 s on 16 vCPUs (AMD EPYC).", "ωB97M-V single points on 5 structures in the DFT code, with a search for lower electronic states (167 atoms): 3,949 s on 16 vCPUs (AMD EPYC).", "r²SCAN+rVV10 force constants by finite differences in the DFT code, 6 runs (158 to 167 atoms): 561 to 1,490 s each on 16 vCPUs (AMD EPYC 9755).", "r²SCAN+rVV10 force constants by finite differences in the DFT code, 3 runs (3 to 6 atoms): 34 to 153 s each on 8 vCPUs (AMD EPYC).", "search for adsorbed complexes with the learned potential PET-MAD and D3(BJ), 2 runs (167 atoms): 836 to 1,300 s each on 16 vCPUs (Intel Xeon).", "single points of a molecule or a capped cluster in HSE06-D3(BJ), ωB97M-V, r²SCAN+rVV10, in a triple-zeta basis, in the DFT code, 9 runs (3 to 23 atoms): 4 to 26 s each on 8 vCPUs (AMD EPYC).", "CCSD(T) of a molecule or a capped cluster in a triple-zeta basis, with MP2 in a quadruple-zeta one, in the DFT code (17 atoms): 182 s on 16 vCPUs (Intel Xeon).", "CCSD(T) of a molecule or a capped cluster in a triple-zeta basis, with MP2 in a quadruple-zeta one, in the DFT code, 4 runs (3 to 14 atoms): 4 to 84 s each on 8 vCPUs (AMD EPYC).", "CCSD(T) of a molecule or a capped cluster in a triple-zeta basis, with MP2 in a quadruple-zeta one, in the DFT code, 4 runs (23 atoms): 131 to 271 s each on 32 vCPUs (AMD EPYC, AMD EPYC 9755)."]}